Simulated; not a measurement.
{"formula": "Ca2Ag2Al", "space_group": "C2/m", "property": "Bader charges", "method": {"name": "r²SCAN, with Bader's analysis of the density", "program": "our DFT code", "known_error": "In our tests on over 100 crystals, our DFT code's and VASP's mean charges of an element differed by 0.01 e in the median, and by about 0.3 e at most, in perchlorates, where our DFT code's match a calculation with all the electrons."}, "notes": ["A Bader charge is not an oxidation state: in a salt it's usually smaller, and in an alloy it also counts how the atoms share the space.", "Our own script averages the atoms' charges, and gives any maximum of the density on a bond between two like atoms of a non-metal or metalloid to those atoms.", "Electrons between the atoms, as in an electride, count as an atom's unless the density has a maximum there."], "caution": "The crystal's structure or ground state is in some doubt; see the notes after the results.", "structure": {"cell": {"a": 11.171, "b": 4.541, "c": 10.946, "beta": 117.82}, "sites": [["Ca", "4i", -0.0029, 0, 0.168], ["Ca", "4i", 0.1918, 0, 0.6117], ["Ag", "4i", 0.3546, 0, 0.9357], ["Ag", "4i", 0.4934, 0, 0.6241], ["Al", "4i", 0.2765, 0, 0.1349]], "relaxed_in": "r²SCAN", "starting_structure": "a calculated one from the Alexandria database"}, "values": {"mean_charges_e": {"Ca": 1.36, "Ag": -1.62, "Al": 0.52}, "mean_basin_volumes_Å3": {"Ca": 16.0, "Ag": 36.0, "Al": 18.8}}, "ground_state": {"method": "r²SCAN", "program": "our DFT code", "energy_above_hull_meV_per_atom": 39, "magnetic_order": "none"}, "notes_on_the_results": {"notes": ["The remaining notes are on the crystal's structure and ground state.", "The crystal lies 39 meV per atom above another structure of this formula, one from Alexandria in space group Immm."]}, "run_times": {"this_property": ["Our DFT code, r²SCAN single point with Bader charges (10 atoms, 450 k-points): 10 s on 16 vCPUs (AMD EPYC)."]}}